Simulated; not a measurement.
{"formula": "Mg2PtAu4", "space_group": "I4/mmm", "property": "optical response and colour of a metal", "method": {"name": "r²SCAN", "program": "dft", "known_error": "In our tests on 21 metals, its reflectance near 633 nm missed the measured one by 4 percentage points in the median, but by 19 to 28 in copper, TiN and AuAl₂, and in an earlier test by 38 in VN."}, "notes": ["The spectrum is that of independent particles, without local fields or spin–orbit coupling. The free electrons' damping isn't calculated, but taken as 0.1 eV. The transitions between bands are smeared by 0.1 eV, and their lifetimes, which would smooth peaks and dips, are left out.", "A reflectance is a flat surface's at normal incidence, and the colour is that of its mirror reflection in daylight. They and ε are means over polarisations. The film is free-standing and has that mean ε, and the sunlight is AM1.5G. The sphere is far smaller than the wavelength, and a value for a range is a mean over photon energy.", "r²SCAN puts the filled d bands of Au too high, so any transitions from them begin too low, in a true metal by some tenths of an eV.", "The lowest plasmon is taken as the first energy at which ε₁ rises through zero with an ε₂ under 2, or under 5 if that zero is sharp."], "values": {"unscreened_plasma_energy_of_free_electrons_eV": 3.79, "least_unscreened_plasma_energy_over_polarisations_eV": 2.35, "polarisation_of_plasmon_and_onset": "across c", "lowest_plasmon_eV": null, "interband_onset_eV": null, "reflectance_percent": {"450 nm": 53, "550 nm": 63, "633 nm": 66, "650 nm": 67}, "permittivity_at_633_nm": {"ε1": -11, "ε2": 19}, "interband_ε2": {"0.5 eV": 52, "0.75 eV": 43, "1 eV": 51, "1.25 eV": 45, "1.5 eV": 41, "2 eV": 19, "3 eV": 12, "5 eV": 5.2}, "plasmonic_quality_−ε1/ε2_at_633_nm": 0.55, "colour_CIELAB": {"L*": 83, "a*": 0, "b*": 8, "C*": 8}, "sunlight_absorbed_by_an_opaque_piece_percent": 35, "daylight_through_a_10_nm_film_percent": 25, "width_of_hyperbolic_range_eV": 0.0, "absorption_of_a_small_sphere_in_water_um2_per_um3": {"400 to 700 nm": 18, "700 to 1350 nm": 3.4}, "mean_interband_ε2_from_800_to_2500_nm": 46}, "structure": {"cell": {"a": 5.581, "c": 8.169}, "sites": [["Mg", "4c", 0, 0.5, 0], ["Pt", "2a", 0, 0, 0], ["Au", "8f", 0.25, 0.25, 0.25]], "relaxed_in": "r²SCAN", "starting_structure": "a calculated one from the Alexandria database"}, "ground_state": {"method": "r²SCAN", "program": "dft", "energy_above_hull_meV_per_atom": 35, "magnetic_order": "none"}, "notes_on_the_results": {"notes": ["The free electrons' plasma energy is 3.79 eV (4.3 across c and 2.3 along c). The plasmon is given for light polarised across c, where the crystal conducts best. That polarisation's ε₁ first rises through zero at 8.52 eV, but with an ε₂ of 2.2 that is too damped to count as a plasmon. With such a loss a zero counts only if its width is under a fifth of its energy, and this one's width is more than that energy. That polarisation has no plasmon up to 24 eV.", "Up to 8 eV, the mean ε₂ of the transitions between bands has a local peak of 51 at 1.0 eV. For light polarised across c, the ε₂ of the transitions between bands is already over 1 at 0.3 eV, the lowest energy that is looked at, so no onset is given.", "At 633 nm, depending on the polarisation, it reflects 64% across c and 70% along c, a contrast of 6 points.", "The absorption of a small sphere of it in water has no strong, clear peak between 0.5 and 5 eV, but rises to 90 μm² per μm³ by 5 eV. The sphere's plasmon needs ε₁ near −3.5 and a small ε₂.", "From 0.33 eV to 1.34 eV, ε₁ is negative for one polarisation and positive for another, and that is the widest of several such stretches. But to count as hyperbolic it has to be larger in size than ε₂ in both, and no such range is 0.05 eV wide. Within that stretch it comes nearest at 0.40 eV, where ε is −60 + 111i across c and 14 + 23i along c."]}, "run_times": {"this_property": ["r²SCAN single point with independent-particle optics (7 atoms, 8×8×8 k-mesh, 102 bands, k·p interpolation between the k-points): 63 s on 4 vCPUs (AMD EPYC)."]}}